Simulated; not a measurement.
{"property": "binding energies and charge levels of a defect pair", "host": "cuprite Cu₂O", "formula": "Cu2O", "space_group": "Pn-3m", "defect": "a vacancy of O next to an interstitial H", "symbol": "v_O–H_i", "method": "The defects' values and the gaps are calculated by DFT, and not measured. The main ones are the hybrid HSE06's, with r²SCAN's beside them where those were obtained. The program is the DFT code, a plane-wave PAW code, at 420 eV, with one mean-value k-point in each supercell. In every functional the cell is held at r²SCAN's lattice, and the host's sites and the distances between them are r²SCAN's. At each charge r²SCAN relaxed many starts in the small cell (sites, bonds made or broken, spins and random moves), and the best of those in the main cell. HSE06 then relaxed the best few at the charges that might be stable, with further starts where a carrier might settle on one atom. Charged cells have Kumagai and Oba's correction (Phys. Rev. B 89, 195205), by our own code, with the static permittivity. Band edges are the perfect crystal's in the same functional, a hybrid's from a coarse mesh plus r²SCAN's change to a fine one, and they aren't shifted to the measured gap. As a check of the size, r²SCAN's lowest structures were relaxed again in the large cell. There is no spin–orbit coupling, dispersion term or vibrational energy. Each run's spin is collinear and fixed. Open shells with no net spin were tried only on dangling bonds in a covalent crystal, or where some moments had turned over by themselves. Holes on separate anions were mostly tried only with parallel spins, so their net spin is undecided.", "known_error": "Against 60 measured levels of pairs, most of them in Si and none a deep one in an oxide, this method's HSE06 missed by 0.09 eV on average and by at most 0.42, so close levels or spins may be in the wrong order, and 14 of the 60 came out metastable or at or beyond a band's edge. Against 18 measured binding energies HSE06 missed by 0.21 eV on average and by at most 0.74, nearly always binding too strongly. Other functionals' values weren't checked against measurements. Levels in wide-gap oxides and nitrides are probably less sure, since they move with the share of exact exchange. The large cell moved about 95% of r²SCAN's levels and bindings by 0.09 eV or less, though it tends to move a layered host's further. Searching 61 defects again, with three times the random moves, found a lower state in HSE06 for 5 of them, by 0.2 to 0.5 eV, and at 7 of 183 stable charges.", "definitions": "The two parts are nearest neighbours of their kinds of site, and an interstitial lies beside its partner or on an atom beside it. A binding energy is the separate parts' energy less the pair's, so it's positive where they attract. At a fixed charge the parts share it in the cheapest way that their counted states allow, which may leave a hole (h⁺) or an electron (e⁻) to the crystal. At a given Fermi level each has its own stable charge, and electrons come and go at that level. A neutral defect is the lowest of its neutral state and its charged ones with their carriers given to the crystal, at the band's edge or self-trapped. Each charge has the lowest sites, shape and spin that were found for it, so a level may join states on unlike sites. Levels are thermodynamic. Stable charges, structures and unlabelled values are HSE06's. A level at or just beyond an edge is of a localised state, and may lie inside the real gap, above all where HSE06's is too narrow. Another functional's values are for the same charges, from its own valence band, and may lie outside its own gap. They're left out where no such state was obtained in it, or its lowest isn't counted. A state isn't counted if a carrier has over 30% of its weight spread on the far half of the atoms, so shallow, hydrogen-like levels are missing, and such a donor or acceptor shows as charged across the gap. Nor is one in which the host breaks down at an extreme charge, by joining its anions with more holes than the parts bring or by further atoms leaving their sites, though most that have a milder charge's shape do count, as do most pairs with v_O at +2. Such states weren't searched in full. A state's energy is its cell's less the perfect cell's, with its electrons exchanged at the valence band's top and no reservoir for its atoms. Its nearest atoms are in Å from its middle. An atom's moment is the spin in its share of the cell, which can be a neighbour's dangling bond's. A small v is a vacancy.", "notes_with_values_in_HSE06_unless_they_name_another_method": ["Some of these results are doubtful; see the notes after them."], "band_gap_eV": {"HSE06": 2.03, "r2SCAN": 0.79}, "binding_energies": {"at_fixed_charge": [{"reaction": "v_O(0) + H_i(+1) → v_O–H_i(+1)", "binding_eV": {"HSE06": 1.0, "r2SCAN": 0.47, "r2SCAN_in_the_large_cell": 0.47}}, {"reaction": "v_O(0) + H_i(-1) → v_O–H_i(-1)", "binding_eV": {"HSE06": 0.63, "r2SCAN": 0.46, "r2SCAN_in_the_large_cell": 0.41}}], "by_fermi_level_in_HSE06": [{"fermi_level": "the valence band's top", "reaction": "v_O(0) + H_i(+1) → v_O–H_i(+1)", "binding_eV": {"HSE06": 1.0}}, {"fermi_level": "mid-gap", "reaction": "v_O(0) + H_i(0) → v_O–H_i(+1) + e⁻", "binding_eV": {"HSE06": 0.68}}, {"fermi_level": "the conduction band's bottom", "reaction": "v_O(0) + H_i(-1) → v_O–H_i(-1)", "binding_eV": {"HSE06": 0.63}}], "between_neutral_defects_in_HSE06": {"binding_eV": {"HSE06": 0.38}, "with_their_carriers_in_the_crystal": []}}, "stable_charges_in_HSE06": [1, -1], "charge_transition_levels": [{"transition": "(+1/-1)", "above_valence_band_eV": {"HSE06": 1.31, "r2SCAN": 0.48, "r2SCAN_in_the_large_cell": 0.52}, "below_conduction_band_in_HSE06_eV": 0.72}], "levels_of_metastable_charges_between": [{"transition": "(+1/0)", "above_valence_band_eV": {"HSE06": 1.32, "r2SCAN": 0.25, "r2SCAN_in_the_large_cell": 0.26}, "below_conduction_band_in_HSE06_eV": 0.71}, {"transition": "(0/-1)", "above_valence_band_eV": {"HSE06": 1.31, "r2SCAN": 0.71, "r2SCAN_in_the_large_cell": 0.77}, "below_conduction_band_in_HSE06_eV": 0.72}], "parts_alone": {"v_O": {"stable_charges_in_HSE06": [0], "charge_transition_levels": []}, "H_i": {"stable_charges_in_HSE06": [1, 0, -1], "charge_transition_levels": [{"transition": "(+1/0)", "above_valence_band_eV": {"HSE06": 0.7, "r2SCAN": 0.11, "r2SCAN_in_the_large_cell": 0.11}, "below_conduction_band_in_HSE06_eV": 1.33}, {"transition": "(0/-1)", "above_valence_band_eV": {"HSE06": 1.55, "r2SCAN": 0.84, "r2SCAN_in_the_large_cell": 0.87}, "below_conduction_band_in_HSE06_eV": 0.48}]}}, "states": [{"method": "HSE06", "charge": 1, "stable_for_fermi_levels_eV": [0.0, 1.31], "net_spin_μB": 0, "structure": "One H lies on a 4-fold site of O, with 4 Cu at 1.63 Å.", "energy_eV": {"HSE06": 550.631}, "of_which_Kumagai_Oba_correction_eV": 0.167, "nearest_atoms": ["H 0.00 0.00 0.00", "Cu -0.95 0.93 -0.94", "Cu -0.95 -0.93 0.94", "Cu 0.94 -0.94 -0.95", "Cu 0.94 0.94 0.95"]}, {"method": "HSE06", "charge": 0, "stable_for_fermi_levels_eV": null, "net_spin_μB": 1, "structure": "One H lies between the sites, with 4 Cu at 1.69 to 1.92 Å. A 4-fold site of O is empty, 1.96 Å from the H. Of the host's other atoms, these have drawn together: Cu–Cu from 3.00 to 2.51 Å, Cu–Cu from 3.00 to 2.50 Å, Cu–Cu from 3.00 to 2.47 Å, Cu–Cu from 3.00 to 2.43 Å and Cu–Cu from 3.00 to 2.50 Å, and 1 more pairs. Its largest moments, in μB, are 0.15 on Cu, 0.15 on Cu, 0.12 on H, 0.10 on Cu and 0.10 on Cu.", "energy_eV": {"HSE06": 551.95}, "of_which_Kumagai_Oba_correction_eV": 0}, {"method": "HSE06", "charge": -1, "stable_for_fermi_levels_eV": [1.31, 2.03], "net_spin_μB": 0, "structure": "One H lies between the sites, with 4 Cu at 1.70 to 1.90 Å. A 4-fold site of O is empty, 2.03 Å from the H. Of the host's other atoms, these have drawn together: Cu–Cu from 3.00 to 2.40 Å and Cu–Cu from 3.00 to 2.39 Å.", "energy_eV": {"HSE06": 553.258}, "of_which_Kumagai_Oba_correction_eV": 0.222, "nearest_atoms": ["H 1.02 0.00 0.00", "Cu -0.19 0.85 0.85", "Cu -0.19 -0.85 -0.85", "Cu -2.07 0.84 -0.85", "Cu -2.07 -0.84 0.85", "Cu 2.26 -1.01 1.00", "Cu 2.27 1.02 -1.01", "O 3.53 0.00 0.00"], "next_state_found": {"method": "HSE06", "higher_by_eV": {"HSE06": 0.04}, "net_spin_μB": 0, "structure": "One H lies between the sites, with 4 Cu at 1.70 to 1.90 Å. A 4-fold site of O is empty, 2.03 Å from the H. Of the host's other atoms, these have drawn together: Cu–Cu from 3.00 to 2.39 Å and Cu–Cu from 3.00 to 2.39 Å."}}, {"method": "HSE06", "charge": -3, "stable_for_fermi_levels_eV": null, "net_spin_μB": 0, "structure": "One H lies between the sites, with 4 Cu at 1.67 to 1.95 Å. A 4-fold site of O is empty, 2.01 Å from the H. Of the host's other atoms, these have drawn together: Cu–Cu from 3.00 to 2.41 Å, Cu–Cu from 3.00 to 2.44 Å, Cu–Cu from 3.00 to 2.50 Å, Cu–Cu from 3.00 to 2.36 Å and Cu–Cu from 3.00 to 2.46 Å, and 1 more pairs.", "energy_eV": {"HSE06": 558.732}, "of_which_Kumagai_Oba_correction_eV": 1.728}], "search": {"charges_tried": [-3, -2, -1, 0, 1, 2, 3], "r2SCAN_relaxations_in_the_small_cell": 397, "r2SCAN_relaxations_in_the_main_cell": 37, "HSE06_relaxations": 16}, "host_crystal": {"lattice": "relaxed in r²SCAN", "primitive_cell_Å": ["4.2457 0.0000 0.0000", "0.0000 4.2457 0.0000", "0.0000 0.0000 4.2457"], "atoms_Å": ["Cu 0.0000 0.0000 0.0000", "Cu 0.0000 2.1228 2.1228", "Cu 2.1228 2.1228 0.0000", "Cu 2.1228 0.0000 2.1228", "O 1.0614 1.0614 1.0614", "O 3.1842 3.1842 3.1842"], "static_permittivity_in_r2SCAN_xx_yy_zz": [9.2, 9.2, 9.2], "supercells": {"small": {"atoms": 72, "nearest_image_Å": 10.4}, "main": {"atoms": 120, "nearest_image_Å": 12.7, "matrix": [[-2, 1, 2], [2, -2, 1], [2, 1, 2]], "k_point": [0.23, -0.23, 0.25]}, "large": {"atoms": 240, "nearest_image_Å": 15.9}}}, "notes_on_the_results": {"notes_with_values_in_HSE06_unless_they_name_another_method": ["v_O–H_i(+1) is simply that atom on the vacancy's site.", "H_i(-1) has more of the host's atoms off their sites than at +1, so its further carriers may be held by the rearranged host as much as by the defect."]}, "run_times": ["search of many r²SCAN relaxations, four at a time, in the small cell, 12 runs (71 to 73 atoms): 629 to 2,668 s each on 16 vCPUs (AMD EPYC).", "r²SCAN relaxation, in the main cell, 38 runs: 48 to 294 s each on 8 vCPUs (AMD EPYC, Intel Xeon).", "HSE06 band edges, in the primitive cell (6 atoms): 10 s on 32 vCPUs (AMD EPYC).", "r²SCAN band edges, in the primitive cell, 2 runs (6 atoms): 4 to 7 s each on 32 vCPUs (AMD EPYC).", "HSE06 relaxation, in the main cell, 17 runs: 5 to 19 s each on one H100.", "r²SCAN relaxation, in the large cell, 4 runs: 5 to 9 s each on one H100."]}